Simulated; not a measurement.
{"formula": "SrGeO3", "space_group": "Pm-3m", "property": "relaxed structure and ground state", "method": {"name": "PBE+D3", "program": "dft", "in_general": "The crystal is relaxed with density functional theory in a plane-wave PAW code, using PBE+D3, with spin. That is PBE, a GGA functional, with the D3(BJ) correction for dispersion forces. DFT starts from a learned potential's guess (PET-MAD or PET-OMat) where that lies near the starting structure, and from the starting structure too where the guess goes far. A few collinear magnetic orders are tried wherever a moment survives, and the relaxation keeps the starting symmetry unless such an order lowers it. All this is at 0 K, for perfectly ordered crystals, without zero-point energy, spin–orbit coupling or a Hubbard U."}, "values": {"volume_Å3_per_atom": 11.21, "density_g_per_cm3": 6.17, "formation_energy_eV_per_atom": -2.299, "band_gap_eV": 0.07, "least_direct_gap_eV": 0.83, "magnetic_order": "none"}, "structure": {"cell": {"a": 3.827}, "sites": [["Sr", "1a", 0, 0, 0], ["Ge", "1b", 0.5, 0.5, 0.5], ["O", "3c", 0, 0.5, 0.5]], "relaxed_in": "PBE+D3", "starting_structure": "a measured one from the Crystallography Open Database", "before_relaxation": {"space_group": "Pm-3m", "cell": {"a": 3.797}, "sites": [["Sr", "1a", 0, 0, 0], ["Ge", "1b", 0.5, 0.5, 0.5], ["O", "3c", 0, 0.5, 0.5]]}}, "measured": ["Measured at 298 K: a = 3.797 Å (Nakatsuka et al., Journal of Mineralogical and Petrological Sciences 113, 280, 2018; COD 1551299). That crystal was made under high pressure. The relaxed volume is 2.4% larger."], "notes_on_the_results": {"notes": ["Relaxed SrGeO₃: space group Pm-3m, 5 atoms in the primitive cell, 11.21 Å³ per atom, 6.17 g/cm³", "Neighbours: Sr has 12 O at 2.71 Å [SrO₁₂ cuboctahedron]. Ge has 6 O at 1.91 Å [GeO₆ octahedron]. O has 2 Ge at 1.91 Å (180° apart) and 4 Sr at 2.71 Å. The shortest Sr–Ge distance is 3.31 Å, Sr–Sr 3.83 Å and Ge–Ge 3.83 Å.", "Formation energy: −2.299 eV per atom, from fcc Sr (space group Fm-3m), Ge (space group Fd-3m) and O₂ molecules.", "Magnetism: no moments survive from a start with parallel spins.", "Band gap (PBE+D3): 0.07 eV, indirect, from R to Γ. The least direct gap is 0.83 eV, at Γ."]}, "run_times": {"this_calculation": ["The learned potential PET-MAD, first guess at the structure, which DFT may not use (5 atoms): 11 s on 4 vCPUs (Intel Xeon).", "PBE+D3 single point, 4 runs (5 atoms): from 4 s (256 k-points, spin-polarised) to 4 s (500 k-points, light settings) on 4 vCPUs (AMD EPYC), summing to 16 s.", "PBE+D3 relaxation, 2 runs (5 atoms): 5 s (500 k-points, 5 steps) and 5 s (686 k-points, 2 steps) on 4 vCPUs (AMD EPYC).", "PBE+D3 single point with band energies, 2 runs (5 atoms, 864 k-points): 4 s (bands at 4 k-points) and 5 s (bands at 140 k-points) on 4 vCPUs (AMD EPYC).", "s-dftd3, D3 dispersion energies at several volumes (5 atoms): 1 s on 4 vCPUs (Intel Xeon).", "Together these used 3.1 vCPU-minutes."]}}